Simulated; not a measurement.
{"formula": "Co10Ge3O16", "space_group": "R-3m", "property": "vacancy", "of": {"defect": "Ge vacancy", "charge": 0}, "method": {"name": "r²SCAN+U (U = 2.3 eV on Co) supercell, relaxed in a fixed cell", "program": "dft", "known_error": ""}, "notes": ["Only the neutral defect was calculated, though in a crystal with a gap a charged one may cost less.", "An element's sites are numbered in the order in which the structure lists them.", "The remaining notes are on the crystal's structure and ground state.", "In our tests on oxides, the gap in r²SCAN with a U missed measured ones by 0.5 eV on average, and was about as often too wide as too narrow.", "r²SCAN+U can choose the wrong magnetic order, or give one to a crystal that really has none."], "caution": "Some of these results are doubtful; see the notes after them.", "values": {"formation_energy_with_its_atom_put_in_its_element_eV": null, "element_as": null, "change_of_net_moment_muB": null}, "structure": {"cell": {"a": 5.961, "c": 28.994}, "sites": [["Co", "3a", 0, 0, 0], ["Co", "9d", 0.5, 0, 0.5], ["Co", "18h", 0.1633, 0.8367, 0.5853], ["Ge", "3b", 0, 0, 0.5], ["Ge", "6c", 0, 0, 0.311], ["O", "6c", 0, 0, 0.1236], ["O", "6c", 0, 0, 0.3727], ["O", "18h", 0.1496, 0.8504, 0.4622], ["O", "18h", 0.1639, 0.8361, 0.7079]], "relaxed_in": "r²SCAN+U (U = 2.3 eV on Co)", "starting_structure": "a measured one from the Crystallography Open Database"}, "ground_state": {"method": "r²SCAN+U", "program": "dft", "energy_above_hull_meV_per_atom": 0, "magnetic_order": "ferrimagnetic"}, "notes_on_the_results": {"notes": ["Those differ slightly, which adds to the error of any difference between the runs, and can by itself fail a check.", "Its energy isn't settled. It changes how the orbitals are filled over 5.2 Å away, so the supercell has left the crystal's state. In a supercell of 87 atoms that repeats every 10.3 Å, the calculation gave 7.58 eV for the vacancy on Ge1, against Ge (space group Fd-3m). The cell's net moment changed by −4.00 μB. A lone vacancy's energy in this crystal may be very different, so nothing here counts as a value. A learned potential (PET-OMat) gave DFT its first guess. Five further starting structures for DFT, on one of the sites, had a new bond or two between the vacancy's anions, or one anion moved into the empty site. Those gave no clearly lower form."]}, "run_times": {"this_property": ["The learned potential PET-OMat, relaxations of a supercell with a vacancy (86 atoms, 2 defect positions): 79 s on 16 vCPUs (AMD EPYC).", "r²SCAN+U relaxation in a fixed cell, 28 runs (8 k-points, spin-polarised): from 76 s (86 atoms, 7 steps) to 24 min (86 atoms, 39 steps) on 16 vCPUs, summing to 4.8 h.", "r²SCAN+U single point (29 atoms, 24 k-points, spin-polarised): 40 s on 4 vCPUs (Intel Xeon).", "r²SCAN+U single point, 4 runs (spin-polarised): from 31 s (29 atoms, 81 k-points) to 3.5 min (86 atoms, 3×3×3 k-mesh) on 16 vCPUs (Intel Xeon), summing to 9.9 min.", "r²SCAN+U relaxation in a fixed cell, with its SCF unconverged (86 atoms, 8 k-points, spin-polarised): 18 min on 16 vCPUs (Intel Xeon).", "r²SCAN+U relaxation in a fixed cell (86 atoms, 8 k-points, spin-polarised, 7 steps): 96 min on 32 vCPUs (Intel Xeon).", "Together these used 135 vCPU-hours.", "Its runs, timed or not, include those on the perfect crystal, but not any shared ones behind its element's energy."]}}